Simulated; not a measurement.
{"formula": "Ca5Ge2Si", "space_group": "I4/mcm", "property": "orbital make-up of the electronic states", "method": {"name": "r²SCAN, with Löwdin's projections of the states", "program": "our DFT code", "known_error": "In our tests on 61 crystals, our DFT code and VASP agreed within 0.05 eV on a centre and 1 point on a share nine times in ten, but another choice of orbitals often changes a share by 10 to 60% of itself, and typically moves a centre by 0.1 eV, or by 0.3 for an early metal's d and 0.7 for a metal's p."}, "notes": ["Our DFT code projects the states on free atoms' orbitals, made orthogonal by Löwdin's method, and our own script averages over energy, so counts and shares are approximate.", "A shell's centre is the mean energy of the middle 80% of its filled states, over all its element's atoms, and its marks are the means around their 10% and 90% points. Its count includes its share of the bonds, so a formally empty shell has one too.", "Energies are from the Fermi level, and states are counted down to −17 eV. A shell may have gaps between its marks, so its centre is a mean and needn't be a level. Weight in a distant band can pull a mark far out, and the centre too.", "Densities of states are of both spins, and are converged to about 5%, except beside narrow peaks and in dips. Those at the Fermi level are averaged over about 0.1 eV, so beside a steep edge they take in its tail.", "The rest of the states lies in shells that aren't named, such as most elements' outer s, or in no orbital, as between the atoms. Most metals' empty p shells aren't projected on, so their neighbours' counts and shares take in part of that weight.", "The empty d shell of Ca is projected on for the shares, and not for the counts.", "The d shell of Ca is wide enough to take in part of the neighbours' states, so its weight at the Fermi level can be too high."], "caution": "Some of these results are doubtful; see the notes after them.", "structure": {"cell": {"a": 7.688, "c": 14.752}, "sites": [["Ca", "4c", 0, 0, 0], ["Ca", "16l", 0.1797, 0.6797, 0.1394], ["Ge", "8h", 0.3827, 0.8827, 0], ["Si", "4a", 0, 0, 0.25]], "relaxed_in": "r²SCAN", "starting_structure": "a calculated one from the Alexandria database"}, "values": {"filled_shells": {"Ge 4s": {"electrons_per_atom": 1.6, "centre_eV": -7.74, "lower_mark_eV": -9.2, "upper_mark_eV": -5.1}, "Ge 4p": {"electrons_per_atom": 4.1, "centre_eV": -1.45, "lower_mark_eV": -3.5, "upper_mark_eV": -0.2}, "Si 3p": {"electrons_per_atom": 4.3, "centre_eV": -1.13, "lower_mark_eV": -2.2, "upper_mark_eV": -0.4}}, "states_at_the_fermi_level_per_eV_per_atom": 0.21, "mean_states_per_eV_per_atom_in_ranges_from_the_fermi_level": {"−1.5 to 0 eV": 0.82, "−0.3 to 0 eV": 0.95, "0 to 0.3 eV": 0.097, "0 to 1.5 eV": 0.29}, "shares_at_the_fermi_level_percent": {"Ca 3d": 40, "Ge 4p": 39, "Si 3p": 14, "the rest": 6}, "states_at_the_fermi_level_per_eV_per_atom_of_its_element": {"Ca 3d": 0.14, "Ge 4s": 0.001, "Ge 4p": 0.34, "Si 3p": 0.24}}, "ground_state": {"method": "r²SCAN", "program": "our DFT code", "energy_above_hull_meV_per_atom": 33, "magnetic_order": "none"}, "notes_on_the_results": {"notes": ["Averaged over about 0.1 eV, the curve that gives the ranges' means has 0.454 at its own Fermi level, so the figures at the Fermi level depend much on how the states are smeared and sampled.", "Within 1.5 eV of the Fermi level the density of states, per eV and atom and averaged over about 0.1 eV, is highest (1.16) at −0.15 eV. It stays above half of that from −0.28 to −0.03 eV. Within 1.5 eV of the Fermi level it is lowest (0.094) at +0.15 eV."]}, "run_times": {"this_property": ["Our DFT code, r²SCAN single point with density of states, 2 runs (16 atoms, 5×5×5 k-mesh, 10×10×10 k-mesh for the density of states): 32 s each on 16 vCPUs.", "Of these, the runs added for the analysis of the shells (methods run: r²SCAN) used 8.5 vCPU-minutes.", "Of these, the runs added for the analysis of the Fermi level (methods run: r²SCAN) used 8.5 vCPU-minutes.", "A calculation may also rest on runs that weren't added for it."]}}